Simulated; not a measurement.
{"formula": "NdMn2", "space_group": "Ama2", "property": "electric field gradients and quadrupole couplings", "method": {"name": "r²SCAN", "program": "our DFT code", "known_error": "In our tests on 74 crystals, none a known magnet or with a U, 83 quadrupole couplings lay typically 10% from the measured ones, but small ones can be far off, and in four salts with nearly degenerate d orbitals Fe's Mössbauer splittings were mostly 1.6 to 3 times too large."}, "notes": ["The gradients are for atoms at rest. Vzz is the tensor's principal value of largest size. A coupling is the size of eQVzz/h, for the isotope's tabulated quadrupole moment Q (Stone, IAEA, INDC(NDS)-0833, 2021). A site's number counts its element's sites in the structure's order.", "The gradients are those of the magnetic state, whose order, uneven filling of the orbitals or slight distortion can give a site a gradient or an asymmetry that the structure's symmetry forbids. Where it makes a site's atoms differ, the largest is given. An NQR line leaves out the hyperfine field of that order, which would split it.", "In our tests on five metals of lanthanides with 4f in the core, each relaxed in both codes, our DFT code's and VASP's gradients at atoms other than the lanthanide and Pt differed by up to a quarter, and small ones and their asymmetries by more.", "Any hyperfine field from the 4f moments of Nd is left out.", "The remaining notes are on the crystal's structure and ground state.", "Nd is calculated as trivalent, with its 4f electrons held in the core, so their moment and levels are left out. Its PAW file is pslibrary's, regenerated with an added f projector that was set by agreement with VASP.", "A non-collinear magnetic order, of which none was calculated, may be lower.", "r²SCAN can give a metal moments that are too large, or that the real one lacks, and can choose the wrong order.", "r²SCAN's large moments on Mn made several metals' volumes over 5% too large in our tests."], "structure": {"cell": {"a": 9.216, "b": 9.958, "c": 5.584}, "sites": [["Nd", "8c", 0.0644, 0.1668, 0], ["Mn", "4a", 0, 0, 0.4923], ["Mn", "4b", 0.25, 0.1602, 0.5088], ["Mn", "4b", 0.25, 0.4146, 0.2686], ["Mn", "4b", 0.25, 0.4175, 0.7683]], "relaxed_in": "r²SCAN", "starting_structure": "a calculated one from the Materials Project"}, "values": {"sites": {"Nd": {"Vzz_1e21_V_per_m2": null}, "Mn1": {"Vzz_1e21_V_per_m2": -2.64, "asymmetry": 0.52, "Vzz_axis": "at 40° to its shortest bond (to Mn)", "isotope": "55Mn", "quadrupole_coupling_size_MHz": 21.1, "highest_NQR_line_MHz": 6.04}, "Mn2": {"Vzz_1e21_V_per_m2": -1.49, "asymmetry": 0.21, "Vzz_axis": "towards a neighbouring Mn", "isotope": "55Mn", "quadrupole_coupling_size_MHz": 11.9, "highest_NQR_line_MHz": 3.53}, "Mn3": {"Vzz_1e21_V_per_m2": -2.23, "asymmetry": 0.27, "Vzz_axis": "at 37° to its shortest bond (to Mn)", "isotope": "55Mn", "quadrupole_coupling_size_MHz": 17.8, "highest_NQR_line_MHz": 5.25}, "Mn4": {"Vzz_1e21_V_per_m2": -0.58, "asymmetry": 0.19, "Vzz_axis": "along c (towards a neighbouring Mn)", "isotope": "55Mn", "quadrupole_coupling_size_MHz": 4.62, "highest_NQR_line_MHz": 1.38}}}, "ground_state": {"method": "r²SCAN", "program": "our DFT code", "energy_above_hull_meV_per_atom": 27, "magnetic_order_without_4f_moments": "ferrimagnetic", "kind_of_order_is_decided_in_this_method": false}, "notes_on_the_results": {"notes": ["In 10²¹ V/m², Vzz comes out as −3.81 (asymmetry 0.59) at Nd. That isn't given as a value, since the 4f electrons are frozen as a round shell, which leaves out their own gradient.", "By Löwdin's projections, Mn1's d orbitals hold 5.46 electrons, and dxy + dx²−y² − (dxz + dyz)/2 − dz² is −0.04, with z along the axis of Vzz; Mn2's d orbitals hold 5.48 electrons, and dxy + dx²−y² − (dxz + dyz)/2 − dz² is −0.04, with z along the axis of Vzz; Mn3's d orbitals hold 5.44 electrons, and dxy + dx²−y² − (dxz + dyz)/2 − dz² is −0.02, with z along the axis of Vzz. These counts move charge from anions to cations, so they compare only between sites with like neighbours, and to about 0.03 electron. A positive imbalance makes Vzz more positive, but uneven p orbitals, which aren't counted, often outweigh it.", "The remaining notes are on the crystal's structure and ground state.", "The crystal's relaxation began in space group Cmcm with 12 atoms in the primitive cell, and didn't keep that symmetry."]}, "run_times": {"this_property": ["Our DFT code, r²SCAN single point with electric field gradients, 2 runs (12 atoms, spin-polarised): 68 s (400 k-points) and 8.3 min (792 k-points) on 16 vCPUs.", "Our DFT code, r²SCAN single point (12 atoms, 384 k-points, spin-polarised): 69 s on 16 vCPUs (AMD EPYC).", "Together these used 2.8 vCPU-hours."]}}